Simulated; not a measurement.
{"material": "amorphous SiO₂/largely crystalline HfO₂ with an oxide layer of 75% U and 25% Te", "family": "dipole layers between amorphous silica and largely crystalline hafnia", "design": {"dopant": "Te", "codopant": "U", "share": 75}, "added_cations_1e14_per_cm2": {"Te": 1.81, "U": 5.44}, "method": "Learned potentials made this structure. NEP89 quenched the two films, and PET-MAD relaxed them, and then, with every mass set to 25 u, melted the middle of the stack at 5000 K, held it at 3200 K for 4.5 ps, cooled it to 1400 K in 9 ps and then to 100 K, and relaxed it. r²SCAN at 500 eV (PAW, Γ point, dipole correction) then relaxed it for up to 12 steps, towards 0.12 eV/Å. Atoms tagged 0 stayed where the potentials put them, and those tagged 2 moved as one body. The undoped stacks' and crystalline oxides' values were calculated beforehand in the DFT code, with the same PAW files. A threshold shift is the vacuum step of a blank, which is the same stack with a layer of HfO₂, less this stack's.", "check_against_measurements": "This method missed its check: for six elements, differences between mean shifts were 0.32 V off, where 0.25 was allowed and predicting no change gives 0.44. That supports a large change's direction, and not its size. The other quantities are unchecked. No measured shift was compared for Te. No measured shift was compared for U.", "limits": "There is no silicon channel, gate metal or fixed charge, and the layer was put at the interface by hand. The potentials have no explicit long-range electrostatics. PET-MAD's energies favour large dipoles more than r²SCAN's do, so it probably exaggerates differences between layers. The slab's free faces can set its gap. The melt's height is fixed by an assumed volume for each oxide, which the added thickness mostly repeats.", "note": "This is one small glass. Its step scatters from glass to glass by 0.6 to 1.2 V, depending on the layer, so only the mean of many is a prediction. A state's shares are as the DFT code divides it among the atoms, and another division would give other shares.", "zero_of_the_shifts": "The blank only adds HfO₂ to HfO₂, which should shift nothing, yet its vacuum step lies 0.26 ± 0.05 V from that of the stack with no layer, for an unknown cause. So the zero of these shifts is unsure by about that much, and those from the blank were mostly more negative than the measured ones.", "threshold_shift_of_all_cells_V": {"mean": -0.305, "standard_error": 0.071, "cells": 121, "mean_from_the_stack_with_no_layer": -0.029}, "left_out_of_the_mean_because": "the gap was under 0.2 eV", "r2SCAN": {"vacuum_step_hafnia_less_silica_eV": -0.186, "slab_gap_eV": 0.022, "highest_filled_state_shares": {"Si": 0.0, "O": 0.09, "Hf": 0.0, "U": 0.9, "Te": 0.0}, "lowest_empty_state_shares": {"Si": 0.0, "O": 0.09, "Hf": 0.0, "U": 0.91, "Te": 0.0}, "threshold_shift_V": -1.441, "largest_force_left_eV_per_angstrom": 0.816, "dopants": {"Te": {"effective_coordination_number": 4.45, "oxygen_bond_angstrom": 1.89, "share_of_its_oxygens_on_Si": 0.11, "share_of_its_oxygens_on_Hf": 0.78}, "U": {"effective_coordination_number": 4.81, "oxygen_bond_angstrom": 2.055, "share_of_its_oxygens_on_Si": 0.2, "share_of_its_oxygens_on_Hf": 0.48}}, "Si_O_Si_bridges": 43, "oxygens_on_one_Si": 10, "O_O_bonds": 0}, "structure_from_the_learned_potentials": {"cell_angstrom": [10.5, 10.5, 31.0], "elements": "Si Si O O Si O O Si O Si Si Si O O O O Si Si O O O O Si O O O O O Si O Si O O O O O Si O Si O Si O O O O O O O O O Si O Si Si Si Si O Si O O O O O Si Si O O O O O O Si O O O O O O Hf O O O O O Hf O O Hf O Hf O O Hf O O O Hf Hf O Hf Hf O O Hf O O O O Hf Hf O Hf Hf Hf O O O O Hf O O O O O O O Hf O Hf Hf O O Hf O O O O Hf Hf Hf O Hf O O U U O O O O O O O Te O O U O O U O O O O O U O O O O O O Te U", "tags": "100111101110010111010010101001011010100111000111111010001110000100111010112212212112222221111121121222211212222121211112221111112122212121211122111111111111111111111111111111", "positions_angstrom": [[6.932, 4.378, 12.303], [10.06, 7.42, 6.549], [2.42, 7.739, 7.688], [3.288, 7.954, 10.0], [0.181, 8.887, 11.651], [0.75, 3.386, 9.75], [7.424, 6.507, 10.177], [6.4, 3.985, 7.096], [3.65, 10.044, 12.6], [1.368, 3.592, 13.188], [6.477, 1.538, 12.503], [7.18, 6.887, 6.243], [9.618, 8.591, 7.601], [2.557, 0.863, 10.702], [2.889, 2.609, 8.612], [7.876, 5.704, 12.597], [0.327, 4.657, 10.613], [7.846, 4.982, 9.696], [6.654, 5.325, 6.153], [1.385, 5.89, 10.522], [2.307, 5.9, 5.892], [6.117, 7.909, 5.512], [3.979, 4.788, 11.825], [0.992, 3.598, 7.086], [4.135, 4.35, 10.262], [8.722, 7.001, 5.683], [6.781, 8.124, 12.19], [6.251, 1.048, 8.66], [8.091, 9.01, 7.966], [5.389, 4.759, 12.584], [3.432, 8.661, 8.538], [0.546, 9.638, 10.218], [1.315, 2.029, 13.54], [0.709, 1.144, 8.533], [7.14, 3.989, 10.748], [4.889, 4.062, 7.665], [7.916, 7.088, 11.64], [2.571, 5.163, 8.366], [4.986, 8.916, 6.137], [1.499, 7.979, 11.961], [1.603, 0.173, 9.525], [9.352, 7.906, 11.594], [0.806, 8.001, 5.645], [0.138, 6.085, 7.31], [6.625, 2.439, 6.515], [5.087, 10.144, 10.452], [7.247, 0.936, 11.185], [7.157, 2.932, 13.014], [0.238, 9.976, 12.844], [9.433, 5.088, 9.959], [2.404, 7.044, 11.025], [2.778, 10.134, 8.531], [6.254, 2.578, 17.275], [1.266, 2.675, 8.421], [3.678, 4.028, 8.732], [6.469, 0.862, 7.035], [3.573, 6.381, 11.947], [4.013, 0.525, 11.353], [8.923, 8.525, 17.641], [7.447, 4.266, 8.295], [7.717, 10.283, 6.979], [4.834, 8.659, 7.744], [3.55, 8.438, 5.451], [6.59, 0.131, 9.949], [1.484, 5.181, 7.14], [7.299, 7.582, 7.729], [2.833, 3.944, 12.569], [7.648, 9.484, 9.468], [9.517, 6.491, 15.564], [5.354, 0.035, 6.11], [2.628, 0.596, 21.937], [2.321, 7.546, 6.073], [6.944, 2.417, 15.808], [7.74, 4.369, 21.807], [3.62, 4.349, 25.498], [6.066, 7.843, 25.546], [10.317, 0.895, 21.628], [6.385, 6.091, 23.734], [7.502, 0.843, 24.014], [0.367, 5.861, 19.925], [3.664, 6.088, 23.537], [10.432, 2.894, 19.765], [2.525, 7.851, 21.885], [8.919, 9.591, 23.537], [7.503, 4.342, 24.02], [8.873, 7.843, 25.494], [3.619, 0.844, 25.489], [2.254, 7.84, 24.015], [6.061, 0.839, 25.539], [9.12, 2.55, 21.43], [3.545, 6.295, 16.715], [3.356, 1.368, 19.429], [1.363, 0.757, 20.241], [6.496, 0.438, 13.683], [8.867, 0.845, 25.49], [1.247, 1.028, 18.16], [1.28, 7.969, 20.132], [10.167, 6.091, 25.123], [10.29, 7.806, 21.567], [2.254, 4.342, 24.02], [4.919, 9.589, 25.117], [6.384, 2.593, 23.731], [1.139, 9.592, 23.736], [7.161, 0.428, 15.694], [2.372, 4.191, 19.01], [6.064, 4.338, 25.549], [10.276, 4.313, 21.847], [8.913, 2.596, 23.537], [4.916, 6.09, 25.125], [2.251, 0.843, 24.018], [3.664, 2.599, 23.539], [9.186, 6.098, 21.45], [7.505, 7.841, 24.019], [6.506, 4.22, 20.074], [1.135, 6.09, 23.728], [1.081, 4.562, 14.484], [5.426, 2.512, 19.894], [7.861, 9.578, 19.903], [9.219, 9.622, 21.421], [8.871, 4.349, 25.495], [3.667, 9.589, 23.533], [1.134, 2.592, 23.728], [2.0, 2.63, 21.112], [3.606, 9.563, 17.339], [2.301, 4.951, 21.778], [7.846, 2.487, 19.946], [4.028, 2.358, 21.367], [7.797, 0.794, 21.851], [10.166, 9.59, 25.124], [3.95, 6.155, 21.344], [0.816, 7.839, 25.545], [0.81, 0.843, 25.547], [4.916, 2.592, 25.124], [5.176, 0.701, 21.622], [0.814, 4.339, 25.545], [0.886, 8.355, 14.973], [3.623, 7.842, 25.488], [2.07, 5.918, 17.945], [10.165, 2.592, 25.122], [6.596, 0.814, 20.08], [0.079, 9.644, 19.885], [3.953, 9.51, 21.412], [6.39, 9.59, 23.726], [8.913, 6.093, 23.537], [5.158, 8.572, 13.447], [3.024, 1.185, 17.455], [5.582, 7.128, 14.663], [8.85, 10.063, 15.451], [5.472, 6.044, 19.857], [3.529, 8.623, 14.663], [1.054, 7.66, 17.955], [0.225, 4.106, 12.126], [2.924, 6.733, 19.617], [1.15, 4.173, 20.462], [3.282, 0.851, 15.178], [5.124, 7.812, 21.628], [4.616, 8.019, 16.53], [6.67, 1.035, 17.835], [6.592, 3.937, 18.032], [10.169, 8.581, 16.358], [0.601, 4.768, 17.092], [5.807, 9.47, 15.646], [4.865, 4.267, 21.501], [2.551, 9.536, 19.949], [6.102, 7.667, 17.83], [1.836, 0.0, 14.179], [7.975, 6.162, 19.829], [4.595, 2.382, 17.071], [5.379, 9.489, 19.763], [4.91, 1.758, 11.951], [0.961, 0.156, 15.879], [7.788, 7.812, 21.838], [9.993, 4.712, 15.615], [6.619, 7.807, 19.908]]}, "structure_after_r2SCAN": {"cell_angstrom": [10.5, 10.5, 31.0], "elements": "Si Si O O Si O O Si O Si Si Si O O O O Si Si O O O O Si O O O O O Si O Si O O O O O Si O Si O Si O O O O O O O O O Si O Si Si Si Si O Si O O O O O Si Si O O O O O O Si O O O O O O Hf O O O O O Hf O O Hf O Hf O O Hf O O O Hf Hf O Hf Hf O O Hf O O O O Hf Hf O Hf Hf Hf O O O O Hf O O O O O O O Hf O Hf Hf O O Hf O O O O Hf Hf Hf O Hf O O U U O O O O O O O Te O O U O O U O O O O O U O O O O O O Te U", "tags": "100111101110010111010010101001011010100111000111111010001110000100111010112212212112222221111121121222211212222121211112221111112122212121211122111111111111111111111111111111", "positions_angstrom": [[6.93, 4.26, 12.304], [10.06, 7.42, 6.549], [2.42, 7.739, 7.688], [3.236, 7.964, 10.0], [0.03, 8.844, 11.604], [0.749, 3.406, 9.737], [7.313, 6.402, 10.232], [6.4, 3.985, 7.096], [3.62, 9.779, 12.594], [1.357, 3.532, 13.098], [6.423, 1.387, 12.602], [7.18, 6.887, 6.243], [9.618, 8.591, 7.601], [2.544, 0.738, 10.748], [2.889, 2.609, 8.612], [7.912, 5.56, 12.614], [0.295, 4.682, 10.581], [7.822, 4.926, 9.724], [6.654, 5.325, 6.153], [1.362, 5.903, 10.484], [2.307, 5.9, 5.892], [6.117, 7.909, 5.512], [3.97, 4.806, 11.807], [0.992, 3.598, 7.086], [4.127, 4.367, 10.251], [8.722, 7.001, 5.683], [6.646, 7.895, 12.332], [6.251, 1.048, 8.66], [8.091, 9.01, 7.966], [5.402, 4.764, 12.5], [3.432, 8.661, 8.538], [0.478, 9.615, 10.194], [1.391, 1.936, 13.167], [0.709, 1.144, 8.533], [7.204, 3.86, 10.76], [4.889, 4.062, 7.665], [7.817, 6.981, 11.699], [2.571, 5.163, 8.366], [4.986, 8.916, 6.137], [1.379, 7.974, 11.946], [1.584, 0.142, 9.536], [9.235, 7.83, 11.544], [0.806, 8.001, 5.645], [0.138, 6.085, 7.31], [6.625, 2.439, 6.515], [5.063, 10.092, 10.41], [7.188, 0.9, 11.219], [7.044, 2.836, 13.078], [-0.039, 9.911, 12.814], [9.409, 5.105, 9.914], [2.334, 7.075, 11.015], [2.778, 10.134, 8.531], [5.465, 1.934, 17.388], [1.266, 2.675, 8.421], [3.678, 4.028, 8.732], [6.469, 0.862, 7.035], [3.536, 6.416, 11.934], [3.988, 0.344, 11.422], [8.413, 7.706, 17.697], [7.447, 4.266, 8.295], [7.717, 10.283, 6.979], [4.834, 8.659, 7.744], [3.55, 8.438, 5.451], [6.559, 0.116, 9.959], [1.484, 5.181, 7.14], [7.299, 7.582, 7.729], [2.823, 4.008, 12.573], [7.639, 9.487, 9.46], [9.867, 6.553, 15.375], [5.354, 0.035, 6.11], [1.925, -0.24, 21.974], [2.321, 7.546, 6.073], [6.154, 1.918, 15.92], [7.06, 3.535, 21.898], [2.931, 3.48, 25.563], [5.376, 6.974, 25.61], [9.628, 0.002, 21.687], [5.696, 5.222, 23.798], [6.813, -0.026, 24.078], [-0.368, 4.998, 19.963], [2.975, 5.219, 23.602], [9.82, 1.908, 19.792], [1.864, 6.991, 21.97], [8.23, 8.722, 23.601], [6.813, 3.474, 24.084], [8.184, 6.975, 25.559], [2.93, -0.025, 25.553], [1.564, 6.972, 24.08], [5.371, -0.03, 25.603], [8.45, 1.658, 21.491], [2.931, 5.892, 16.768], [2.464, 0.681, 19.39], [0.65, -0.102, 20.26], [6.549, 0.257, 13.729], [8.177, -0.024, 25.555], [0.513, -0.257, 18.044], [0.618, 7.095, 20.261], [9.478, 5.222, 25.187], [9.603, 6.933, 21.66], [1.564, 3.474, 24.084], [4.229, 8.72, 25.182], [5.695, 1.724, 23.796], [0.45, 8.723, 23.8], [6.716, 0.022, 15.767], [1.585, 3.356, 18.919], [5.375, 3.469, 25.614], [9.58, 3.415, 21.824], [8.223, 1.728, 23.602], [4.227, 5.221, 25.19], [1.561, -0.026, 24.082], [2.974, 1.73, 23.604], [8.498, 5.222, 21.502], [6.816, 6.972, 24.084], [5.797, 3.392, 20.196], [0.445, 5.222, 23.793], [0.973, 4.293, 14.492], [4.696, 1.666, 19.96], [7.163, 8.724, 19.935], [8.508, 8.741, 21.483], [8.182, 3.48, 25.56], [2.977, 8.72, 23.598], [0.444, 1.723, 23.793], [1.289, 1.81, 21.2], [3.186, 9.234, 17.333], [1.575, 4.135, 21.772], [7.143, 1.671, 20.038], [3.305, 1.52, 21.432], [7.101, -0.075, 21.898], [9.476, 8.722, 25.189], [3.258, 5.299, 21.441], [0.126, 6.97, 25.61], [0.12, -0.026, 25.611], [4.226, 1.723, 25.189], [4.464, -0.126, 21.67], [0.124, 3.47, 25.61], [0.706, 8.942, 15.677], [2.933, 6.973, 25.552], [1.526, 5.212, 17.94], [9.475, 1.723, 25.187], [5.89, -0.007, 20.121], [-0.624, 8.753, 19.943], [3.265, 8.678, 21.491], [5.7, 8.721, 23.79], [8.223, 5.224, 23.601], [4.826, 8.11, 13.462], [2.177, 0.611, 17.402], [5.146, 6.619, 14.636], [8.576, 9.909, 16.051], [4.768, 5.224, 19.941], [3.131, 8.125, 14.609], [0.518, 6.938, 18.11], [0.214, 4.142, 12.093], [2.232, 5.829, 19.726], [0.46, 3.314, 20.443], [3.065, 0.36, 15.165], [4.454, 6.975, 21.683], [4.086, 7.57, 16.487], [5.973, 0.401, 17.878], [5.834, 3.254, 18.195], [9.829, 8.383, 16.855], [0.012, 4.302, 16.911], [5.465, 8.976, 15.497], [4.156, 3.421, 21.594], [1.876, 8.679, 20.034], [5.418, 7.012, 17.875], [1.532, 0.017, 14.13], [7.265, 5.344, 19.903], [3.796, 1.829, 17.244], [4.685, 8.668, 19.85], [4.84, 1.574, 12.089], [0.768, 1.042, 15.619], [7.1, 6.972, 21.89], [9.762, 4.699, 15.299], [5.905, 6.974, 19.985]]}, "run_times": ["melt and quench of 2 cells with the learned potential PET-MAD, 64 runs (174 atoms): 2,227 to 6,177 s each on 4 vCPUs (AMD EPYC, Intel Xeon).", "r²SCAN relaxation, 127 runs (174 atoms): 573 to 6,241 s each on 16 vCPUs (AMD EPYC, Intel Xeon).", "HSE06 single point, 4 runs (174 atoms): 844 to 1,177 s each on 16 vCPUs (AMD EPYC)."]}